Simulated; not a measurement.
{"fragment": "HCl", "formula": "HCl", "covered_by": "Si*, 12 in the cell, or 8.8 a nm²", "face": "C54-TiSi₂(111)", "about": "Part of a network of reactions for the thermal atomic layer deposition of TiSi2 on itself. The slab was cut from the crystal at rev-vdW-DF2's lattice (a = 4.805, b = 8.267, c = 8.541 Å), and is 6.9 Å thick, with its lowest 42% of atoms held and Si outermost. In rev-vdW-DF2 it had the lowest surface energy of 26 endings of 9 low-index faces that aren't polar, each in its smallest cell, at chemical potentials midway between those of the film's equilibria with its two neighbouring solids. In rev-vdW-DF2's tests of this slab with Cl, CO and an adatom, a finer k-mesh than the energies' moved an energy of adsorption by up to 0.01 eV (1.1%), a wider cell (where the site was the same) by 0.006 eV (0.5%), and more held layers by 0.04 eV (3.5%), where the percentages are of those energies' mean size. The film is taken to be this form of the crystal, though it may grow in another, or be amorphous.", "method": "Plane-wave PAW DFT in our DFT code. rev-vdW-DF2 made the structures and vibrations, from starts that learned potentials proposed, and r²SCAN+rVV10, optB88-vdW and RPBE are single points on those structures. optB88-vdW is close kin to rev-vdW-DF2, so their agreement shows little. RPBE has no dispersion, so it binds large fragments too weakly, to the slab and to each other. A star marks what is adsorbed. Energies are electronic, with no zero-point energy unless they say so. PET-MAD ran with D3 dispersion. The slab is Ti24Si48, with its lowest 30 atoms held, in a cell of 1.36 nm² by 25 Å, with a dipole correction. Its k-mesh is 2×2 shifted for structures and 3×3 for energies, which are extrapolated from a Gaussian smearing of 0.2 eV. Each energy had a search for lower electronic states. rev-vdW-DF2's also tested for a magnet, and the other methods have spin only where it found one. In a bond or a structure the slab's atoms are marked (s) and the layer's (l), and z is from the slab's highest atom under the layer alone. Atoms count as bonded within 1.22 times the sum of their covalent radii plus 0.1 Å, and hollows of different stacking aren't told apart. Wavenumbers are with the slab held still, so by the reduced mass the stretch of a bond to one of its atoms is too low, by up to about half where that atom is much the lighter. The layer is held still too, so the stretch of a heavy atom's bond to one of its light atoms can be several times too low. The layer serves as the surface. Its atoms stay near their places in the lowest arrangement found in which all touch the slab, and none of the slab's moves by over about 1.8 Å. Each energy is taken against that layer alone. Whatever the equation names is added to the whole layer. Whether such a layer would form, or last at a process's temperature, isn't tested here.", "the_layer_alone_in_rev-vdW-DF2": {"copies_by_their_bonds": {"Si to 4 Si and 2 Ti": 6, "Si to 2 Si and 1 Ti": 6}, "contacts_of_bonding_length_between_copies": {"Si–Si": 12}, "it_rebuilds_the_face": "It moves atoms of the slab by up to about 1.2 Å."}, "known_errors": ["Against 9 binding energies of H, O and small molecules on Ru, Rh and Ir, derived from measurements, the mean absolute error was 0.33 eV (29% of the mean size) in rev-vdW-DF2, 0.49 (43%) in r²SCAN+rVV10, 0.33 (29%) in optB88-vdW and 0.29 (25%) in RPBE. In rev-vdW-DF2, all of them were too strong. RPBE's error is mostly that of NH₃ and two alkanes, which it binds too weakly or not at all. In rev-vdW-DF2, 7 differences between them of over 0.2 eV (0.61 on average) were 25% off, and 100% had the right sign. So rev-vdW-DF2 missed our pass mark (0.2 eV and 25%, with differences under 50% off and 85% right in sign). Trends between faces are barely tested. No measured case had a halogen, a precursor or a large ligand, or was on Mo or a compound.", "That check is of clean faces. Among spectators only two values were checked, water's binding among O on Ru and CO's barrier to burning among O on Rh (with 0.44 of a layer, against the measured 0.5), and the mean absolute error was 0.18 eV (20% of the mean size) in rev-vdW-DF2, 0.33 (37%) in r²SCAN+rVV10, 0.18 (21%) in optB88-vdW and 0.27 (30%) in RPBE. These are too few for a pass.", "A lower arrangement may exist. A fragment that is no step's reactant has seldom had such a start.", "Of 161 random states and tops on covered faces, a search twice as long from another seed found one lower by over 0.1 eV for 29 (18%), by 1.12 eV at most, and only a higher one for 25. It found one for 1 of the 2 that had none.", "In 14 random cases with no spin in the narrower cells, VASP's r²SCAN+rVV10 gave the saddles' heights over their two ends within 0.008 eV of this program's on average (1.0% of their mean size), and 0.04 eV at worst."], "search": "The learned potential PET-MAD relaxed 32 starts, and then 16 changes to the lowest. Another learned potential relaxed the lowest again, with more starts. DFT relaxed 5 of the proposed structures.", "reaction": "HCl(g) → HCl*", "its_energy_eV": {"covered": {"rev-vdW-DF2": -0.25, "r²SCAN+rVV10": -0.24, "optB88-vdW": -0.28, "RPBE": 0.04, "range": "0.32 eV, 158% of their mean size (0.04 eV without RPBE)", "signs": "differ, but only by RPBE's"}, "clean": {"rev-vdW-DF2": -0.23, "r²SCAN+rVV10": -0.23, "optB88-vdW": -0.26, "RPBE": 0.03}}, "rise_from_the_clean_face_eV": {"rev-vdW-DF2": -0.02, "r²SCAN+rVV10": -0.02, "optB88-vdW": -0.03, "RPBE": 0.01, "range": "0.04 eV, of values near zero (0.01 eV without RPBE)", "signs": "too near zero to tell"}, "in_rev-vdW-DF2": {"bonded": "no bond to the slab", "bonded_on_the_clean_face": "no bond to the slab", "bonds_to_the_slab_Å": "none, and the nearest contact is 2.45 Å", "own_bonds_Å": {"Cl1–H2": 1.32}, "bader_charge_e": -0.07, "bader_charges_e": {"Cl1": -0.33, "H2": 0.26}, "work_function_eV": {"the_layer_alone": 5.03, "with_it": 5.21}, "wavenumbers_cm-1": "27 43 64 295 324 2465", "structure_Å": "Cl1 0.00 0.00 3.59; H2 1.01 -0.45 2.88"}, "run_times": ["a search for a fragment's layers with the learned potential PET-MAD (102 atoms): 2,171 s on 16 vCPUs (AMD EPYC).", "anneals by molecular dynamics, and relaxations with a learned potential, and not DFT (84 atoms): 143 s on one shared H100.", "relaxations with a learned potential, and not DFT, 2 runs (84 to 86 atoms): 1 to 10 s each on one shared H100.", "rev-vdW-DF2 relaxation of a slab in our DFT code, 7 runs (84 to 86 atoms): 55 to 98 s each on 16 vCPUs (AMD EPYC).", "rev-vdW-DF2 single point on a slab in our DFT code, with a search for lower electronic states, 4 runs (84 to 86 atoms): 19 to 446 s each on 16 vCPUs (AMD EPYC).", "a search for a fragment's poses with the learned potential PET-MAD (86 atoms): 133 s on 16 vCPUs (AMD EPYC).", "r²SCAN+rVV10 single point on a slab in our DFT code, with a search for lower electronic states, 2 runs (84 to 86 atoms): 98 to 125 s each on 16 vCPUs (AMD EPYC).", "optB88-vdW single point on a slab in our DFT code, with a search for lower electronic states, 2 runs (84 to 86 atoms): 42 to 71 s each on 16 vCPUs (AMD EPYC, Intel Xeon).", "RPBE single point on a slab in our DFT code, with a search for lower electronic states, 2 runs (84 to 86 atoms): 29 to 77 s each on 16 vCPUs (AMD EPYC, Intel Xeon).", "rev-vdW-DF2 force constants of an adsorbate by finite differences in our DFT code (86 atoms): 485 s on 16 vCPUs (Intel Xeon)."]}